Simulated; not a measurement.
{"formula": "FeNiGaAl", "space_group": "F-43m", "property": "orbital make-up of the electronic states", "method": {"name": "r²SCAN, with Löwdin's projections of the states", "program": "our DFT code", "known_error": "In our tests on 61 crystals, our DFT code and VASP agreed within 0.05 eV on a centre and 1 point on a share nine times in ten, but another choice of orbitals often changes a share by 10 to 60% of itself, and typically moves a centre by 0.1 eV, or by 0.3 for an early metal's d and 0.7 for a metal's p."}, "notes": ["Our DFT code projects the states on free atoms' orbitals, made orthogonal by Löwdin's method, and our own script averages over energy, so counts and shares are approximate.", "A shell's centre is the mean energy of the middle 80% of its filled states, over all its element's atoms, and its marks are the means around their 10% and 90% points. Its count includes its share of the bonds, so a formally empty shell has one too.", "Energies are from the Fermi level, and states are counted down to −12 eV, or −17 for Ga 4s, Ga 4p and Al 3p. A shell may have gaps between its marks, so its centre is a mean and needn't be a level. Weight in a distant band can pull a mark far out, and the centre too.", "Densities of states are of both spins, and are converged to about 5%, except beside narrow peaks and in dips. Those at the Fermi level are averaged over about 0.1 eV, so beside a steep edge they take in its tail.", "The rest of the states lies in shells that aren't named, such as most elements' outer s, or in no orbital, as between the atoms. Most metals' empty p shells aren't projected on, so their neighbours' counts and shares take in part of that weight.", "The remaining notes are on the crystal's structure and ground state.", "r²SCAN puts the magnetic metals Cr, Fe and Co too low in energy beside many of their compounds, so one that has been made can seem unstable, most of all where that element is among its competing phases.", "r²SCAN can give a metal moments that are too large, or that the real one lacks, and can choose the wrong order."], "caution": "The crystal's structure or ground state is in some doubt; see the notes after the results.", "values": {"filled_shells": {"Fe 3d": {"electrons_per_atom": 7.0, "centre_eV": -1.75, "lower_mark_eV": -4.0, "upper_mark_eV": -0.3}, "Ni 3d": {"electrons_per_atom": 8.9, "centre_eV": -2.19, "lower_mark_eV": -3.8, "upper_mark_eV": -0.9}, "Ga 4s": {"electrons_per_atom": 1.1, "centre_eV": -7.73, "lower_mark_eV": -10.3, "upper_mark_eV": -4.1}, "Ga 4p": {"electrons_per_atom": 2.5, "centre_eV": -4.27, "lower_mark_eV": -7.9, "upper_mark_eV": -1.2}, "Al 3p": {"electrons_per_atom": 2.3, "centre_eV": -4.37, "lower_mark_eV": -9.1, "upper_mark_eV": -1.1}}, "states_at_the_fermi_level_per_eV_per_atom": 0.44, "mean_states_per_eV_per_atom_in_ranges_from_the_fermi_level": {"−1.5 to 0 eV": 0.99, "−0.3 to 0 eV": 0.71, "0 to 0.3 eV": 0.3, "0 to 1.5 eV": 0.32}, "shares_at_the_fermi_level_percent": {"Fe 3d": 56, "Ni 3d": 17, "Ga 4p": 9, "Al 3p": 8, "Ga 4s": 1, "the rest": 9}, "states_at_the_fermi_level_per_eV_per_atom_of_its_element": {"Fe 3d": 0.98, "Ni 3d": 0.3, "Ga 4s": 0.015, "Ga 4p": 0.16, "Al 3p": 0.15}}, "structure": {"cell": {"a": 5.771}, "sites": [["Fe", "4a", 0, 0, 0], ["Ni", "4b", 0.5, 0.5, 0.5], ["Ga", "4c", 0.25, 0.25, 0.25], ["Al", "4d", 0.75, 0.75, 0.75]], "relaxed_in": "r²SCAN", "starting_structure": "a calculated one from the Alexandria database"}, "ground_state": {"method": "r²SCAN", "program": "our DFT code", "energy_above_hull_meV_per_atom": 92, "magnetic_order": "antiferromagnetic"}, "notes_on_the_results": {"notes": ["Within 1.5 eV of the Fermi level the density of states, per eV and atom and averaged over about 0.1 eV, is highest (1.56) at the lower end of that range. Within 1.5 eV of the Fermi level it is lowest (0.26) at +0.70 eV.", "The remaining notes are on the crystal's structure and ground state.", "In its magnetic order, a distortion strains the crystal by up to 0.2%, which is averaged out in the structure that is given."]}, "run_times": {"this_property": ["Our DFT code, r²SCAN single point with density of states (8 atoms, 486 k-points, 3,072-point k-mesh for the density of states, spin-polarised): 43 s on 16 vCPUs (Intel Xeon)."]}}